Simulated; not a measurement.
{"formula": "Ti6SiAs2", "space_group": "P-62m", "property": "optical response and colour of a metal", "method": {"name": "r²SCAN", "program": "dft", "known_error": "In our tests on 21 metals, its reflectance near 633 nm missed the measured one by 4 percentage points in the median, but by 19 to 28 in copper, TiN and AuAl₂, and in an earlier test by 38 in VN."}, "notes": ["The spectrum is that of independent particles, without local fields or spin–orbit coupling. The free electrons' damping isn't calculated, but taken as 0.1 eV. The transitions between bands are smeared by 0.1 eV, and their lifetimes, which would smooth peaks and dips, are left out.", "A reflectance is a flat surface's at normal incidence, and the colour is that of its mirror reflection in daylight. They and ε are means over polarisations. The film is free-standing and has that mean ε, and the sunlight is AM1.5G. The sphere is far smaller than the wavelength, and a value for a range is a mean over photon energy. The dip is the lowest clear local minimum from 390 to 750 nm, and its place is only rough.", "The lowest plasmon is taken as the first energy at which ε₁ rises through zero with an ε₂ under 2, or under 5 if that zero is sharp. The strongest peak of energy loss can lie far higher. Over 8 eV ε₁ often grazes zero, so the plasmon can be many eV wide, and another zero could have counted. Its energy hasn't been tested against measurement."], "structure": {"cell": {"a": 6.756, "c": 3.614}, "sites": [["Ti", "3f", 0.4035, 0, 0], ["Ti", "3g", 0.751, 0, 0.5], ["Si", "1a", 0, 0, 0], ["As", "2d", "1/3", "2/3", 0.5]], "relaxed_in": "r²SCAN", "starting_structure": "a guess, made by putting other elements into another crystal's structure, and relaxing or resizing it with learned potentials"}, "values": {"unscreened_plasma_energy_of_free_electrons_eV": 1.64, "polarisation_of_plasmon_and_onset": "none, as they are those of the mean ε", "lowest_plasmon_eV": 19.12, "interband_onset_eV": null, "reflectance_percent": {"450 nm": 43, "550 nm": 48, "633 nm": 64, "650 nm": 63}, "permittivity_at_633_nm": {"ε1": -8.9, "ε2": 21}, "dip_in_reflectance": {"wavelength_nm": 480, "reflectance_percent": 39}, "interband_ε2": {"0.5 eV": 45, "0.75 eV": 44, "1 eV": 40, "1.25 eV": 42, "1.5 eV": 43, "2 eV": 19, "3 eV": 14, "5 eV": 11}, "plasmonic_quality_−ε1/ε2_at_633_nm": 0.43, "colour_CIELAB": {"L*": 77, "a*": 11, "b*": 10, "C*": 15}, "sunlight_absorbed_by_an_opaque_piece_percent": 43, "daylight_through_a_10_nm_film_percent": 34, "width_of_hyperbolic_range_eV": 0.0, "absorption_of_a_small_sphere_in_water_um2_per_um3": {"400 to 700 nm": 17, "700 to 1350 nm": 3.4}, "mean_interband_ε2_from_800_to_2500_nm": 43}, "ground_state": {"method": "r²SCAN", "program": "dft", "energy_above_hull_meV_per_atom": 0, "magnetic_order": "none"}, "notes_on_the_results": {"notes": ["The free electrons' plasma energy is 1.64 eV (1.6 across c and 1.7 along c). The mean ε₁ first rises through zero at 0.12 eV, but with an ε₂ of 129 that is too damped to count as a plasmon. The lowest zero that is sharp, or has little loss, is the plasmon at 19.12 eV.", "Up to 8 eV, the mean ε₂ of the transitions between bands has 5 peaks, of which the lowest in energy and the most prominent are 48 at 1.4 eV, 14 at 3.4 eV, 11 at 4.9 eV and 11 at 5.8 eV. It is already over 1 at 0.3 eV, the lowest energy that is looked at, so no onset is given. A clear window, in which it stays under 1 just above the plasmon, is looked for only where the plasmon lies under 5 eV.", "Between 0.5 and 5 eV, a small sphere of it in water absorbs with its most prominent peak at 4.28 eV, where its cross-section for each volume is 51 μm² per μm³ and ε is −0.71 + 6.5i for the polarisation that absorbs most. The sphere's plasmon needs ε₁ near −3.5 and a small ε₂.", "From 6.76 eV to 7.08 eV, ε₁ is negative for one polarisation and positive for another, and that is the widest of several such stretches. But to count as hyperbolic it has to be larger in size than ε₂ in both, and no such range is 0.05 eV wide. Within that stretch it comes nearest at 6.96 eV, where ε is 1.5 + 8.3i across c and −2.4 + 6.8i along c."]}, "run_times": {"this_property": ["r²SCAN single point with independent-particle optics (9 atoms, 588 k-points, 74 empty bands, k·p interpolation between the k-points): 28 min on 4 vCPUs (AMD EPYC)."]}}